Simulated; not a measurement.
{"formula": "Y5Zn2Te2", "space_group": "Cmce", "property": "magnetic ordering temperature, exchange couplings and magnons", "method": {"name": "r²SCAN linear response, with a classical Monte Carlo", "program": "The DFT code and UppASD 6.0.2"}, "notes": ["The spins are turned slightly, with all the electrons free to relax, and the energy is mapped on E = −Σ J e·e over pairs of unit vectors, so a positive J favours parallel spins.", "The Curie–Weiss temperature is much rougher than an ordering temperature, and can have the wrong sign where couplings compete.", "A coupling's neighbours are the number of such pairs that an atom of its first site has, on average.", "An element's sites are numbered as they come in the structure.", "The values leave out spin–orbit coupling."], "caution": "Some of these results are doubtful; see the notes after them.", "values": {"curie_temperature_K": 25, "mean_field_temperature_K": 31, "curie_weiss_temperature_K": 31, "model_keeps_the_order": true, "magnon_bandwidth_meV": 150, "mean_spins_with_what_they_induce_μB": {"Y1": 0.16, "Y2": 0.16}, "chief_couplings": [{"pair": "Y1–Y2", "distance_Å": 3.52, "neighbours": 4, "J_meV": 0.92}, {"pair": "Y1–Y2", "distance_Å": 3.52, "neighbours": 4, "J_meV": 0.4}, {"pair": "Y1–Y2", "distance_Å": 5.72, "neighbours": 4, "J_meV": -0.52}, {"pair": "Y1–Y2", "distance_Å": 5.76, "neighbours": 4, "J_meV": -0.38}, {"pair": "Y2–Y2", "distance_Å": 3.7, "neighbours": 1, "J_meV": 1.59}, {"pair": "Y2–Y2", "distance_Å": 3.89, "neighbours": 1, "J_meV": 0.88}, {"pair": "Y2–Y2", "distance_Å": 4.02, "neighbours": 1, "J_meV": 1.0}, {"pair": "Y2–Y2", "distance_Å": 4.13, "neighbours": 2, "J_meV": 0.16}, {"pair": "Y2–Y2", "distance_Å": 4.16, "neighbours": 2, "J_meV": 0.12}, {"pair": "Y2–Y2", "distance_Å": 6.6, "neighbours": 1, "J_meV": 0.32}]}, "structure": {"cell": {"a": 15.362, "b": 7.895, "c": 7.841}, "sites": [["Y", "4a", 0, 0, 0], ["Y", "16g", 0.1266, 0.1672, 0.3345], ["Zn", "8f", 0, 0.1254, 0.6235], ["Te", "8d", 0.2054, 0, 0]], "relaxed_in": "r²SCAN+rVV10", "starting_structure": "a calculated one from the Alexandria database"}, "ground_state": {"method": "r²SCAN+rVV10", "program": "dft", "energy_above_hull_meV_per_atom": 6, "magnetic_order": "ferromagnetic", "kind_of_order_is_decided_in_this_method": false}, "notes_on_the_results": {"notes": ["No d or f shell in it has a moment of over 0.25 μB, so the model takes the atoms with the largest moments for its spins. Such moments needn't act as rigid spins, so its temperatures may be far off.", "In this calculation it is a metal.", "All of one atom's couplings add up to: Y1 +7.42, Y2 +8.05 meV. The model fades them out between 12 and 24 Å, and each sum is of the faded ones, though the chief couplings are given whole. Couplings that aren't listed change these sums markedly.", "In the model this order is stable against every small turn, so no spiral, canting or other order lies lower.", "Moments this small change their size as they turn, which the model leaves out, so the temperatures may be wrong by a factor of two or more. Couplings that oppose this order cancel 37% of those that favour it. The Monte Carlo's figure is sensitive to errors in that share.", "The magnons are from linear spin-wave theory without anisotropy, and the stiffness D of ħω = Dq² is 600 meV Å², the geometric mean of three principal values that run from 440 to 700. That is an exchange stiffness A of 0.82 pJ/m. But the long waves depend too much on distant couplings for that to be given as a value. The higher magnons would be broadened by the electrons' spin flips. The model holds these small moments at a fixed size, so its magnons may be far off.", "The response is on a k-mesh of 256 points, with a smearing of 0.1 eV.", "A metal's distant couplings converge slowly. In our test on 142 metals of up to 16 atoms, by the force theorem, a k-mesh 1.5 times as fine, with the couplings faded out by 36 Å, changed the mean-field temperature by a median 1%. It changed those stiffnesses and magnon speeds that we would give as values by a median 3%, and one in ten by over 14%, and it reversed the order's stability against small turns in 9 of the metals.", "The remaining notes are on the crystal's structure and ground state.", "The crystal lies 6 meV per atom above another structure of this formula, one built by analogy with a form of Y₅Fe₂Te₂, in space group Cmcm.", "The magnetic order is undecided, since the lowest states are too close to rank with confidence. DFT often gives a metal weak moments that the real one lacks, so this one's may not be real."]}, "run_times": {"this_property": ["r²SCAN single point (18 atoms, 36 k-points, spin-polarised, light settings): 33 s on 4 vCPUs (AMD EPYC).", "r²SCAN single point with exchange couplings (18 atoms, 256 k-points, spin-polarised): 15 min on 60 vCPUs (Intel Xeon).", "UppASD, classical Heisenberg Monte Carlo temperature scan with the model's ground state and spin waves (10 spins and 6,062 couplings per cell, supercells of some thousands of spins): 9.5 min on 2 vCPUs (Intel Xeon).", "Together these used 15 vCPU-hours."]}}